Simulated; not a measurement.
{"formula": "Si2ON2", "space_group": "Cmc2_1", "property": "a dopant's or impurity's charge states, levels and formation energy", "of": {"defect": "Se on N's site"}, "series": ["Guests on N's site in Si2ON2 (Cmc2_1)", "Se on N's site in different crystals"], "results": {"r²SCAN": {"method": {"name": "r²SCAN supercell at one k-point, searched from several starting structures in PBEsol, corrected for its size, and set against HSE06's band edges, with the energies of the states that are stable or nearly so from a larger supercell of 160 atoms", "program": "VASP 6.6.1 for the supercells and the alignment of the band edges, and our DFT code for the host's permittivities, gap in HSE06 and competing phases, with our own scripts for the search, the relaxations and the size correction", "known_error": "As it's run here, 16 levels of single donors were 0.12 eV from measured ones on average, or 39% of their mean depth. It gave no value for 4 more, which may be the harder ones. The tests of the method as it's run here weren't blind: the calculation, and our rules for which values count, were refined after results on those cases had been seen, though nothing was fitted to them. With earlier builds and no larger supercell, a blind test missed our pass mark on 20 donors, whose depths were 0.15 eV from measured ones on average (75% of the mean depth). Formation energies were checked only for 8 interstitial 3d metals in Si, and were 0.43 eV (16%) from measured ones on average, and mostly too low.", "formation_energies": "They are VASP's, all lowered by 0.19 eV, which is our DFT code's difference from it on single points at a charge of +1, each with its own elements. That is because VASP's PAW files here are lighter."}, "values": {"host_band_gap_in_HSE06_eV": 6.62, "stable_charges": [1, -1, -3], "further_charges_may_be_stable": true, "transition_levels": [{"charges": "+1/-1", "above_valence_band_eV": 4.34, "below_conduction_band_eV": 2.27}, {"charges": "-1/-3", "above_valence_band_eV": 5.77, "below_conduction_band_eV": 0.84}], "formation_energy_with_fermi_level_at_valence_band_top_eV": {"+1": 0.15, "0": 5.19, "-1": 8.84, "-2": 14.7, "-3": 20.39, "-4": 27.9}, "formation_energy_with_fermi_level_in_mid_gap_eV": 3.46, "growth_for_these_energies": {"favours_the_defect": "most", "chemical_potentials_from_elements_at_0_K_eV": {"Se": -0.77, "N": -2.3}, "in_equilibrium_with": ["elemental Si", "solid SiSe₂ from the Materials Project", "solid SiO₂ from the Materials Project"]}, "capture_of_a_carrier": {"charge_before": -3, "captures": "hole", "zero_phonon_line_eV": 5.68, "relaxation_energy_eV": 1.09, "mean_phonon_energy_meV": 63, "huang_rhys_factor": null, "classical_barrier_to_nonradiative_capture_eV": 4.84, "emission_peak_if_radiative_eV": 4.59, "emission_width_at_300_K_eV": 0.67}}, "bader_charges": {"method": "Bader's partition of r²SCAN's density in our DFT code, on VASP's structures and spins, in units of e. They are usually much smaller than formal charges.", "by_the_cell's_charge": {"+1": {"guest": -1.4, "atom_that_it_replaces": -2.41, "nearest_neighbours": [{"element": "Si", "count": 3, "mean_charge": 3.16, "in_the_perfect_crystal": 3.26}]}, "−1": {"guest": -1.24, "atom_that_it_replaces": -2.41, "nearest_neighbours": [{"element": "Si", "count": 2, "mean_charge": 3.1, "in_the_perfect_crystal": 3.26}]}, "−3": {"guest": -1.18, "atom_that_it_replaces": -2.41, "nearest_neighbours": [{"element": "Si", "count": 4, "mean_charge": 2.37, "in_the_perfect_crystal": 3.26}, {"element": "O", "count": 2, "mean_charge": -1.7, "in_the_perfect_crystal": -1.7}, {"element": "N", "count": 2, "mean_charge": -2.41, "in_the_perfect_crystal": -2.41}]}}}, "second_code": {"method": "Our DFT code repeated the stable states in r²SCAN as single points on VASP's structures and spins, with its own PAW files and its own energies of the elements. It then searched each for a lower electronic state, with the spin free and the atoms held. The structures, the band edges, any change in a larger supercell and any hydrogen-like estimate are taken from the first calculation, so those aren't checked.", "levels_above_valence_band": {"(+1/−1)": {"VASP_eV": 4.34, "dft_eV": 4.36, "difference_as_percent_of_the_gap": 0.2}, "(−1/−3)": {"VASP_eV": 5.77, "dft_eV": 5.76, "difference_as_percent_of_the_gap": -0.2}}, "formation_energy_from_the_elements_in_mid_gap": {"VASP_eV": 5.17, "dft_eV": 4.98, "difference_as_percent": -3.7}, "search_by_charge": {"+1": "It found no state more than 0.05 eV lower.", "−1": "It found no state more than 0.05 eV lower.", "−3": "It found no state more than 0.05 eV lower."}}, "g0w0": {"method": "Our DFT code ran G₀W₀ from r²SCAN, without spin–orbit coupling, on the host's own cell, with a k-mesh of 3×3×3, and on the defect's closed shells, with the supercell's 80 sites and one k-point. A closed shell's quasiparticle gives the level with the atoms held, and our own code corrects that for the cell's size, taking its charge as a point. VASP's energy of the relaxation that follows is added where an electron leaves, and subtracted where one arrives. A level that takes several electrons at once is the mean of its steps. These levels weren't converged in the cell's size or checked against measurements, and a d or f level can depend strongly on the functional from which G₀W₀ starts.", "host's_gap_eV": 7.62, "levels": {"(+1/−1)": {"r²SCAN's_level_as_percent_of_HSE06's_gap": 66, "G₀W₀'s_level_above_its_valence_band_eV": 4.9, "as_percent_of_its_gap": 64, "steps": [{"from_charge": 1, "to_charge": 0, "G₀W₀'s_level_with_the_atoms_held_eV": 7.02, "r²SCAN's_relaxation_energy_eV": 1.24, "change_in_a_larger_supercell_eV": -0.06}, {"from_charge": -1, "to_charge": 0, "G₀W₀'s_level_with_the_atoms_held_eV": 2.03, "r²SCAN's_relaxation_energy_eV": 2.09, "change_in_a_larger_supercell_eV": -0.04}]}, "(−1/−3)": {"r²SCAN's_level_as_percent_of_HSE06's_gap": 87, "G₀W₀'s_level_above_its_valence_band_eV": 6.41, "as_percent_of_its_gap": 84, "steps": [{"from_charge": -1, "to_charge": -2, "G₀W₀'s_level_with_the_atoms_held_eV": 7.39, "r²SCAN's_relaxation_energy_eV": 0.83, "change_in_a_larger_supercell_eV": 0.04}, {"from_charge": -3, "to_charge": -2, "G₀W₀'s_level_with_the_atoms_held_eV": 5.09, "r²SCAN's_relaxation_energy_eV": 1.09, "change_in_a_larger_supercell_eV": 0.04}]}}}}, "HSE06": {"method": {"name": "HSE06 supercell at one k-point, with the atoms relaxed from where r²SCAN left them after a search in PBEsol, and corrected for its size, with r²SCAN's changes of energy in a larger supercell of 160 atoms", "program": "Our DFT code, after the semilocal runs in VASP 6.6.1, with our own scripts for the search, the relaxations and the size correction", "known_error": "As it's run here, 19 levels of single donors were 0.10 eV from measured ones on average, or 32% of their mean depth. It gave no value for 1 more, which may be the harder ones. The tests of the method as it's run here weren't blind: the calculation, and our rules for which values count, were refined after results on those cases had been seen, though nothing was fitted to them. With an earlier build of VASP, no larger supercell and the atoms held, a blind test missed our pass mark on 20 donors, whose depths were 0.13 eV from measured ones on average (59% of the mean depth)."}, "values": {"host_band_gap_eV": 6.6, "stable_charges": [1, -1, -3], "transition_levels": [{"charges": "+1/-1", "above_valence_band_eV": 4.23, "below_conduction_band_eV": 2.37}, {"charges": "-1/-3", "above_valence_band_eV": 5.75, "below_conduction_band_eV": 0.85}]}}, "DD-RSH-CAM": {"method": {"name": "DD-RSH-CAM supercell at one k-point, with the atoms relaxed from where r²SCAN left them after a search in PBEsol, and corrected for its size, with r²SCAN's changes of energy in a larger supercell of 160 atoms", "program": "Our DFT code, after the semilocal runs in VASP 6.6.1, with our own scripts for the search, the relaxations and the size correction", "known_error": "As it's run here, 20 levels of single donors were 0.15 eV from measured ones on average, or 50% of their mean depth, and mostly too deep. The tests of the method as it's run here weren't blind: the calculation, and our rules for which values count, were refined after results on those cases had been seen, though nothing was fitted to them. With an earlier build of VASP, no larger supercell and the atoms held, a blind test missed our pass mark on 17 donors, whose depths were 0.19 eV from measured ones on average (79% of the mean depth)."}, "values": {"host_band_gap_eV": 8.13, "stable_charges": [1, -1, -3], "transition_levels": [{"charges": "+1/-1", "above_valence_band_eV": 5.31, "below_conduction_band_eV": 2.82}, {"charges": "-1/-3", "above_valence_band_eV": 6.99, "below_conduction_band_eV": 1.14}]}}}, "formation_energy_from_the_elements_in_mid_gap": {"about": "The guest comes from its element at 0 K, and any atom that it replaces returns to its own, so no compound limits their chemical potentials. The Fermi level is in the middle of HSE06's gap, and each method has its own lowest charge there. The elements have r²SCAN's structures and magnetic orders in each method, but for weak moments and moves worth under 0.05 eV, and any change that r²SCAN found in a larger supercell is added in each. Unless it's noted otherwise, the r²SCAN and rev-vdW-DF2 values are VASP's, shifted by our DFT code's difference from it on single points in r²SCAN. The HSE06 value comes from the same code and supercells as its levels, with no dispersion forces. The rev-vdW-DF2 value comes from single points in VASP on r²SCAN's structures and spins, at each charge within 0.5 eV of the lowest in r²SCAN. HSE06's and rev-vdW-DF2's formation energies haven't been checked against measurements.", "r²SCAN": {"program": "VASP, shifted towards our DFT code", "charge": 1, "energy_eV": 4.98}, "HSE06": {"program": "our DFT code", "charge": 1, "energy_eV": 4.93, "by_charge_with_fermi_level_at_valence_band_top_eV": {"+1": 1.63, "−1": 10.08, "−3": 21.58}}, "rev-vdW-DF2": {"program": "VASP, shifted towards our DFT code", "charge": 1, "energy_eV": 4.79}, "agreement": {"on_the_sign": "they agree", "spread_eV": 0.19, "spread_as_percent_of_the_mean_size": 4}}, "explaining_quantities": {"about": "These are for the first supercell, and the charges that came out stable, except those whose energy is only an estimate. Each functional relaxes from the last one's structure, and stops once it's predicted to gain under 8 meV more (16 in r²SCAN, after its first step), so distances may be a few hundredths of an Å off its own minimum, or still the last one's. One k-point can split bonds that should be equal, by as much as 6% for a soft centre in a narrow gap, and so a splitting of that size doesn't show a real distortion. A guest's move off its site may be false too. Orbitals are Kohn–Sham ones at the supercell's one k-point, which misses the band edges, and count from that functional's own valence-band top with no correction for the cell's charge, so they aren't transition levels. The nearest atoms needn't all be bonded.", "host_band_edges_on_r²SCAN's_structure_with_the_mean_potentials_aligned": {"r²SCAN": {"valence_band_top_eV": 0.0, "conduction_band_bottom_eV": 5.63}, "HSE06": {"valence_band_top_eV": -0.72, "conduction_band_bottom_eV": 5.9}}, "host_static_permittivity_in_r²SCAN_principal_values": [5.4, 6.1, 6.5], "r²SCAN": {"moments_and_shares": "within VASP's atomic spheres", "nearest_atoms_of_the_replaced_atom_Å": {"Si": [1.72, 1.72, 1.73]}, "by_charge": {"+1": {"nearest_atoms_Å": {"Si": [2.2, 2.25, 2.27]}, "guest_off_its_site_Å": 0.93, "largest_move_of_a_host_atom_Å": 0.43, "the_cell's_moment_μB": 0, "highest_filled_orbital": {"eV": -0.19, "percent_on_the_guest": 1}, "lowest_empty_orbital": {"eV": 5.47, "percent_on_the_guest": 25}}, "-1": {"nearest_atoms_Å": {"Si": [2.17, 2.61, 2.7]}, "guest_off_its_site_Å": 2.21, "largest_move_of_a_host_atom_Å": 1.51, "the_cell's_moment_μB": 0, "highest_filled_orbital": {"eV": 1.15, "percent_on_the_guest": 38}, "lowest_empty_orbital": {"eV": 4.77, "percent_on_the_guest": 10}}, "-3": {"nearest_atoms_Å": {"Si": [2.44, 2.54, 2.77, 2.84, 2.99], "O": [2.71, 2.96, 2.99], "N": [2.84, 2.88]}, "guest_off_its_site_Å": 2.22, "largest_move_of_a_host_atom_Å": 0.75, "the_cell's_moment_μB": 0, "highest_filled_orbital": {"eV": 2.99, "percent_on_the_guest": 24}, "lowest_empty_orbital": {"eV": 5.66, "percent_on_the_guest": 4}}}}, "HSE06": {"moments_and_shares": "Hirshfeld's and Voronoi's, in our DFT code", "nearest_atoms_of_the_replaced_atom_Å": {"Si": [1.72, 1.72, 1.73]}, "by_charge": {"+1": {"nearest_atoms_Å": {"Si": [2.21, 2.25, 2.27]}, "guest_off_its_site_Å": 0.94, "largest_move_of_a_host_atom_Å": 0.42, "the_cell's_moment_μB": 0, "highest_filled_orbital": {"eV": -0.21, "percent_on_the_guest": 1}, "lowest_empty_orbital": {"eV": 6.38}}, "-1": {"nearest_atoms_Å": {"Si": [2.19, 2.36], "O": [2.79]}, "guest_off_its_site_Å": 2.28, "largest_move_of_a_host_atom_Å": 1.67, "the_cell's_moment_μB": 0, "highest_filled_orbital": {"eV": 0.89, "percent_on_the_guest": 24}, "lowest_empty_orbital": {"eV": 5.74, "percent_on_the_guest": 6}}, "-3": {"nearest_atoms_Å": {"Si": [2.42, 2.54, 2.75, 2.84, 2.97], "O": [2.69, 2.96, 3.01], "N": [2.84, 2.88]}, "guest_off_its_site_Å": 2.22, "largest_move_of_a_host_atom_Å": 0.73, "the_cell's_moment_μB": 0, "highest_filled_orbital": {"eV": 3.21, "percent_on_the_guest": 20}, "lowest_empty_orbital": {"eV": 6.49, "percent_on_the_guest": 5}}}}, "DD-RSH-CAM": {"moments_and_shares": "Hirshfeld's and Voronoi's, in our DFT code", "nearest_atoms_of_the_replaced_atom_Å": {"Si": [1.72, 1.72, 1.73]}, "by_charge": {"+1": {"nearest_atoms_Å": {"Si": [2.2, 2.24, 2.26]}, "guest_off_its_site_Å": 0.92, "largest_move_of_a_host_atom_Å": 0.43, "the_cell's_moment_μB": 0, "highest_filled_orbital": {"eV": -0.24, "percent_on_the_guest": 1}, "lowest_empty_orbital": {"eV": 8.09, "percent_on_the_guest": 19}}, "-1": {"nearest_atoms_Å": {"Si": [2.18, 2.38], "O": [2.75]}, "guest_off_its_site_Å": 2.24, "largest_move_of_a_host_atom_Å": 1.53, "the_cell's_moment_μB": 0, "highest_filled_orbital": {"eV": 1.2, "percent_on_the_guest": 27}, "lowest_empty_orbital": {"eV": 7.46, "percent_on_the_guest": 6}}, "-3": {"nearest_atoms_Å": {"Si": [2.44, 2.54, 2.75, 2.82, 3.01], "O": [2.69, 2.94, 3.02], "N": [2.81, 2.9]}, "guest_off_its_site_Å": 2.24, "largest_move_of_a_host_atom_Å": 0.65, "the_cell's_moment_μB": 0, "highest_filled_orbital": {"eV": 3.6}, "lowest_empty_orbital": {"eV": 8.23, "percent_on_the_guest": 5}}}}}, "structure": {"host": {"relaxed_in": "r²SCAN", "relaxed_by": "our DFT code", "cell": {"a": 8.885, "b": 5.501, "c": 4.856}, "sites": [["Si", "8b", 0.1768, 0.1507, 0], ["O", "4a", 0, 0.2111, 0.0515], ["N", "8b", 0.2182, 0.1241, 0.6551]], "starting_structure": "a measured one from the Crystallography Open Database"}, "defect_in_r²SCAN": {"supercell_vectors_Å": [[8.885, -5.501, 0.0], [-8.885, -5.501, 0.0], [0.0, -5.501, -9.712]], "the_16_nearest_atoms_from_the_guest_by_charge_Å": {"+1": [["Si", 0.25, -0.16, 2.18], ["Si", 1.86, 1.06, -0.69], ["Si", 0.26, -2.14, -0.71], ["O", -1.31, 0.1, 2.54], ["O", -1.27, -2.59, -0.41], ["N", 1.43, 1.05, -2.33], ["N", 1.52, 2.51, 0.16], ["O", -1.12, 0.08, -2.76], ["N", 0.79, -1.76, -2.29], ["Si", 0.45, -0.22, -3.03], ["N", -3.05, -0.46, 0.28], ["N", 1.33, 1.05, 2.66], ["N", 0.75, -1.72, 2.64], ["O", 3.27, 0.41, -0.29], ["N", 1.36, -3.08, 0.18], ["O", -1.08, 3.27, -0.28]], "-1": [["Si", -0.87, 1.84, -0.76], ["Si", 1.92, 1.67, -0.61], ["Si", -2.45, -1.07, -0.4], ["O", 0.54, 2.63, -0.82], ["N", 2.91, 0.38, 0.14], ["O", 0.31, -2.11, 2.18], ["N", -1.71, -2.52, 0.24], ["Si", -2.57, 0.29, 1.69], ["N", -2.14, -1.03, -2.17], ["N", 2.22, -2.42, 0.18], ["N", -1.56, 1.73, -2.32], ["Si", -1.27, -2.4, 1.89], ["Si", 3.14, -1.17, -0.59], ["N", -1.82, 2.92, 0.19], ["O", 0.29, -2.05, -2.77], ["N", -1.69, 1.58, 2.58]], "-3": [["Si", 1.24, -0.74, -1.97], ["Si", 2.49, 0.28, 0.44], ["O", -0.3, -0.51, -2.64], ["Si", 1.11, -2.48, 0.51], ["Si", 1.42, -0.95, 2.27], ["N", 2.44, 0.42, -1.39], ["N", -2.39, -1.15, 1.12], ["O", -0.18, -0.71, 2.87], ["O", -0.23, 2.92, 0.6], ["Si", -1.82, -0.85, -2.21], ["N", 1.63, -2.31, -1.23], ["Si", -3.1, 0.18, 0.28], ["N", -2.8, 0.34, -1.42], ["Si", -1.87, -2.59, 0.28], ["N", 2.35, 1.93, 1.07], ["O", -0.4, -3.22, 0.51]]}}}, "notes": {"on all the methods": ["Charges from +1 to −5 were calculated, in a supercell of 80 atoms whose images lie 10.4 Å apart. There, at one mean-value k-point, away from Γ, VASP relaxed 79 defect structures with PBEsol, and then, with r²SCAN, the best at each charge that the defect held. A relaxation stops, often at its first step in the second functional, once it is predicted to gain under 4 meV more in the first or 8 meV in the second (16 after its first step), and that gain is counted. One that runs out of steps may have up to 50 meV left. The size correction (after Kumagai and Oba) uses a static permittivity of 5.4 to 6.5 by axis. Of the structures in PBEsol, 40 began from random distortions, at charges of +1, −1, −2 and −3. Where PBEsol left other forms near the best there, the lowest few were relaxed in r²SCAN too. Last, seven in PBEsol began from the best structure of a nearby charge. That stage found no clearly lower state that is counted. Since the first supercell's size can decide between close structures, one more of them, at a charge of −2, was relaxed in r²SCAN in a larger one too. No clearly lower state came of that.", "At a charge of −5 at least one starting structure didn't settle, or moved atoms too far out for this cell, and is left out.", "At a charge of −1 and −3 it has moved so far that it is really an interstitial beside a vacancy.", "Only the nearest neighbours are listed, so longer bonds may be left out.", "Every value leaves out spin–orbit coupling, which in r²SCAN hardly changes the host's gap.", "The host was relaxed with its symmetry kept. On a coarser k-mesh that both codes took, VASP's gap with the supercell's PAW files differs from our DFT code's in HSE06 by +0.005 eV (+0.1%), and in DD-RSH-CAM by +0.015 eV (+0.2%).", "DD-RSH-CAM's share of exact exchange comes from the electronic permittivity in r²SCAN, and wasn't made self-consistent. Fitted to the screening in the random-phase approximation on r²SCAN's bands, its inverse range is 1.41 Å⁻¹.", "The search can still miss a lower structure. In 91 settled defects of a random sample, twelve further random starting structures at each charge that they held lowered the least energy at some Fermi level by over 0.1 eV in 11, in r²SCAN's first supercell. The median of those falls was 0.4 eV (17% of the gap), and the largest 1.9 eV. Counting unstable charges too, 27 of 424 states fell by over 0.1 eV. This record's values include no such further random structures.", "To scale any error here, 0.1 eV is 1.5% of this crystal's gap in HSE06. The tests and other runs of ours that the methods' notes cite mostly used earlier builds of the programs."], "on r²SCAN": ["Aligned by the mean electrostatic potential, HSE06's valence-band top lies 0.72 eV below r²SCAN's, and its conduction-band bottom 0.27 eV above r²SCAN's, whose gap is 5.63 eV with the supercell's settings. Unless it is said below, a deep level stays put while those edges move, so its depth changes by that edge's shift.", "With r²SCAN, VASP also relaxed the states that are stable or nearly so in a larger supercell, of 160 atoms whose images lie 13.2 Å apart, and corrected them likewise. That changed their energies by −0.05 eV at +1, −0.11 eV at 0, −0.15 eV at −1, −0.11 eV at −2 and −0.07 eV at −3. The results include those changes, while the structures and the relaxation that follows a capture are the first cell's. Any other charge takes the change of the nearest one that was repeated. Counting from the valence-band top, the first cell alone gave (+1/−1) at 4.40 eV; (−1/−3) at 5.73 eV.", "The level (+1/−1) takes more than one electron at once (negative U), and there the charge 0 lies 0.69 eV higher. The level (−1/−3) takes more than one electron at once, but there the charge −2 lies 0.09 eV higher, so near that a negative U isn't shown.", "At a charge of +1, it has 3 Si at 2.20 to 2.27 Å, where N had 3 Si at 1.72 Å, and lies 0.9 Å off the site. At a charge of −1, it has 2 Si at 2.17 to 2.61 Å, where N had 3 Si at 1.72 Å (of which 2 Si are now 2.70 to 3.09 Å away), and lies 2.2 Å off the site, and one O atom has moved 1.5 Å away from the defect's site. At a charge of −3, it has 4 Si at 2.44 to 2.84 Å, 2 O at 2.71 to 2.96 Å and 2 N at 2.84 to 2.88 Å, where N had 3 Si at 1.72 Å, 1 O at 2.77 Å and 1 N at 2.85 Å, and lies 2.2 Å off the site, and one O atom has moved 0.7 Å away from the defect's site.", "At a charge of −3 the defect can capture a hole from the valence-band top, which frees 5.68 eV. The atoms then move, by 5.4 amu^½ Å in mass-weighted distance, and give 1.09 eV to phonons, so the emission peaks at 4.59 eV. Of that relaxation, 0.17 eV is the correction for the cell's size, mostly for the ions' polarisation beyond it. The motion and its forces are only those within the cell. By the forces that set off that motion, the phonons' mean energy is 63 meV. That makes the band 0.62 eV wide at half its height in the cold, and 0.67 eV at 300 K. The two states' parabolas cross 4.8 eV up, which is the classical barrier to capture without light. Any error in HSE06's gap passes into these energies. This capture is at the level (−2/−3), 5.68 eV above the valence-band top and 0.93 eV below the conduction-band bottom. That isn't among the levels above, since the state at a charge of −2 misses being stable by 0.09 eV where it comes nearest. In that state, with one unpaired electron and 55% of the atoms' spin on one Si and one Se, it has 3 Si at 2.37 to 2.66 Å, 2 O at 2.80 to 2.88 Å and 1 N at 2.86 Å, where N had 3 Si at 1.72 Å, and lies 2.0 Å off the site. Stiff modes rule the phonons' mean energy, and far softer ones the atoms' motion, so that Huang–Rhys factor can't be trusted. The hole is taken from its band's edge, though by this method it first traps itself in this crystal, by 0.26 eV, which would lower the zero-phonon line by as much. In our tests of an earlier version of this method in GaN, emission peaks were 0.15 to 0.9 eV too low, or 4 to 26% of its gap.", "With the Fermi level at the valence-band top, the formation energy is 35.88 eV at a charge of −5. By these runs that charge is never stable, and in a larger cell the defect may not keep it.", "N₂ and O₂ are taken as no richer than at 1000 K and 1 bar, and all else is at 0 K.", "The supercell's shape and volume were held, and the strain around this Se reaches its images, so the formation energies may be too high or too low.", "The size correction reaches 4.2 eV in the first supercell, so the energy at a charge of −3 and −4 is less sure. HSE06 often makes so wide a gap too narrow, by a few tenths of an eV or, in the widest, by over 2 eV, so levels may lie further from one edge or both than is given, and one just inside the true gap may be missed. The edges' error also passes into the formation energies of charged states, and of those with a shallow or localised carrier.", "The chemical potentials rest on energies at 0 K in r²SCAN, by our DFT code, of the elements, the host and any competing phases, each relaxed within its symmetry and searched for lower magnetic states in small cells. Those phases were picked from lists of known and predicted crystals by earlier calculations and learned potentials' estimates, so one may have been missed. Unmeasured cells that seem to be only the host with a little of the guest weren't counted.", "Between the charges +1 and −1 this Se's Bader charge changes by only 0.16 e, so the carriers that make that difference probably lie mostly on the host's atoms.", "Between the charges −1 and −3 this Se's Bader charge changes by only 0.06 e, so the carriers that make that difference probably lie mostly on the host's atoms."], "on HSE06": ["Our DFT code then relaxed the perfect cell and seven of the defect's structures in HSE06, on the same lattice. The perfect cell's atoms hardly moved. The valence-band top and the gap of 6.60 eV are HSE06's by our DFT code for the crystal's own cell, whose atoms were relaxed likewise, but on a k-mesh and with its symmetry kept. That narrowed the gap by 0.02 eV.", "At each structure's end our DFT code searched for a lower electronic state, with the net spin free. The atoms were held in that search, so it can miss a state that is lower only once they have moved. For the states that count it found none more than 0.03 eV lower.", "With r²SCAN, VASP also relaxed the states that are stable or nearly so in a larger supercell, of 160 atoms whose images lie 13.2 Å apart, and corrected them likewise. That changed their energies by −0.05 eV at +1, −0.11 eV at 0, −0.15 eV at −1, −0.11 eV at −2 and −0.07 eV at −3. HSE06 wasn't run in that cell, and its energies at those charges are given the same changes. Any other charge takes the change of the nearest one that was repeated.", "As the Fermi level rises through the gap, the defect's charge goes from +1 to −1, then −3. (+1/−1) lies 4.23 eV above the valence-band top and 2.37 eV below the conduction-band bottom. It takes more than one electron at once (negative U), and there the charge 0 lies 0.80 eV higher. (−1/−3) lies 5.75 eV above the valence-band top and 0.85 eV below the conduction-band bottom. It takes more than one electron at once (negative U), and there the charge −2 lies 0.21 eV higher.", "Counting from the valence-band top, the study from r²SCAN's energies, in HSE06's gap of 6.62 eV on r²SCAN's structure, has (+1/−1) at 4.35 eV; (−1/−3) at 5.77 eV.", "At a charge of +1, it has 3 Si at 2.21 to 2.27 Å, where N had 3 Si at 1.72 Å, and lies 0.9 Å off the site. At a charge of −1, it has 2 Si at 2.19 to 2.36 Å, where N had 3 Si at 1.72 Å (of which 2 Si are now 2.97 to 3.10 Å away), and lies 2.3 Å off the site, and one O atom has moved 1.7 Å away from the defect's site. At a charge of −3, it has 4 Si at 2.42 to 2.84 Å, 1 O at 2.69 Å and 2 N at 2.84 to 2.88 Å, where N had 3 Si at 1.72 Å and 1 N at 2.85 Å, and lies 2.2 Å off the site, and one O atom has moved 0.7 Å away from the defect's site.", "The defect's own relaxation in HSE06 gained 0.01 eV at +1, 0.01 eV at 0, 0.11 eV at −1, 0.02 eV at −2, 0.01 eV at −3, 0.01 eV at −4 and 0.01 eV at −5.", "The following capture's numbers are only for information, and aren't settled, since one of its two states isn't counted as stable. At a charge of −3 the defect can capture a hole from the valence-band top, which frees 5.54 eV. The atoms then move, by 5.6 amu^½ Å in mass-weighted distance, and give 1.16 eV to phonons, so the emission peaks at 4.38 eV. Of that relaxation, 0.19 eV is the correction for the cell's size, mostly for the ions' polarisation beyond it. The motion and its forces are only those within the cell. By the forces that set off that motion, the phonons' mean energy is 65 meV, and so the Huang–Rhys factor is 18. That makes the band 0.64 eV wide at half its height in the cold, and 0.70 eV at 300 K. The two states' parabolas cross 4.1 eV up, which is the classical barrier to capture without light. Any error in HSE06's gap passes into these energies. This capture is at the level (−2/−3), 5.54 eV above the valence-band top and 1.06 eV below the conduction-band bottom. That isn't among the levels above, since the state at a charge of −2 misses being stable by 0.21 eV where it comes nearest. In that state, with one unpaired electron and 59% of the atoms' spin on two Si and one Se, it has 3 Si at 2.36 to 2.64 Å, 1 O at 2.80 Å and 1 N at 2.86 Å, where N had 3 Si at 1.72 Å, and lies 2.0 Å off the site.", "HSE06 often makes so wide a gap too narrow, by a few tenths of an eV or, in the widest, by over 2 eV, so levels may lie further from one edge or both than is given, and one just inside the true gap may be missed."], "on DD-RSH-CAM": ["Our DFT code then relaxed the perfect cell and seven of the defect's structures in DD-RSH-CAM, on the same lattice. The perfect cell's atoms moved by up to 0.09 Å, which gained 0.27 eV, and the defect's structures were given the same moves beforehand. The valence-band top and the gap of 8.13 eV are DD-RSH-CAM's by our DFT code for the crystal's own cell, whose atoms were relaxed likewise, but on a k-mesh and with its symmetry kept. That narrowed the gap by 0.09 eV. DD-RSH-CAM's share of exact exchange falls from 100% at short range to 31% at long range, which is the inverse of the crystal's electronic permittivity, and is half way between at 0.3 Å.", "At each structure's end our DFT code searched for a lower electronic state, with the net spin free. The atoms were held in that search, so it can miss a state that is lower only once they have moved. For the states that count it found none more than 0.03 eV lower.", "With r²SCAN, VASP also relaxed the states that are stable or nearly so in a larger supercell, of 160 atoms whose images lie 13.2 Å apart, and corrected them likewise. That changed their energies by −0.05 eV at +1, −0.11 eV at 0, −0.15 eV at −1, −0.11 eV at −2 and −0.07 eV at −3. DD-RSH-CAM wasn't run in that cell, and its energies at those charges are given the same changes. Any other charge takes the change of the nearest one that was repeated.", "As the Fermi level rises through the gap, the defect's charge goes from +1 to −1, then −3. (+1/−1) lies 5.31 eV above the valence-band top and 2.82 eV below the conduction-band bottom. It takes more than one electron at once (negative U), and there the charge 0 lies 0.77 eV higher. (−1/−3) lies 6.99 eV above the valence-band top and 1.14 eV below the conduction-band bottom. It takes more than one electron at once (negative U), and there the charge −2 lies 0.24 eV higher.", "Counting from the valence-band top, the study from r²SCAN's energies, in HSE06's gap of 6.6 eV, has (+1/−1) at 4.35 eV; (−1/−3) at 5.77 eV. That puts (+1/−1) 2.27 eV and (−1/−3) 0.84 eV below HSE06's conduction-band bottom.", "At a charge of +1, it has 3 Si at 2.20 to 2.26 Å, where N had 3 Si at 1.72 Å, and lies 0.9 Å off the site. At a charge of −1, it has 2 Si at 2.18 to 2.38 Å, where N had 3 Si at 1.72 Å (of which 2 Si are now 2.99 to 3.12 Å away), and lies 2.2 Å off the site, and one O atom has moved 1.5 Å away from the defect's site. At a charge of −3, it has 4 Si at 2.44 to 2.82 Å, 2 O at 2.69 to 2.94 Å and 2 N at 2.81 to 2.90 Å, where N had 3 Si at 1.72 Å, 1 O at 2.75 Å and 1 N at 2.84 Å, and lies 2.2 Å off the site.", "The defect's own relaxation in DD-RSH-CAM gained 0.04 eV at +1, 0.06 eV at 0, 0.34 eV at −1, 0.09 eV at −2, 0.13 eV at −3, 0.14 eV at −4 and 0.14 eV at −5.", "The following capture's numbers are only for information, and aren't settled, since one of its two states isn't counted as stable. At a charge of −3 the defect can capture a hole from the valence-band top, which frees 6.75 eV. The atoms then move, by 5.8 amu^½ Å in mass-weighted distance, and give 1.37 eV to phonons, so the emission peaks at 5.38 eV. Of that relaxation, 0.19 eV is the correction for the cell's size, mostly for the ions' polarisation beyond it. The motion and its forces are only those within the cell. By the forces that set off that motion, the phonons' mean energy is 64 meV, and so the Huang–Rhys factor is 21. That makes the band 0.70 eV wide at half its height in the cold, and 0.76 eV at 300 K. The two states' parabolas cross 5.3 eV up, which is the classical barrier to capture without light. Any error in DD-RSH-CAM's gap passes into these energies. This capture is at the level (−2/−3), 6.75 eV above the valence-band top and 1.38 eV below the conduction-band bottom. That isn't among the levels above, since the state at a charge of −2 misses being stable by 0.24 eV where it comes nearest. In that state, with one unpaired electron and 50% of the atoms' spin on one Si and one Se, it has 3 Si at 2.35 to 2.65 Å and 1 O at 2.83 Å, where N had 3 Si at 1.72 Å, and lies 2.0 Å off the site.", "In our tests on oxides of Zn, Cd or main-group metals, DD-RSH-CAM's gap was usually wider than the measured one, in nine of them by 0.7 eV on average. So this gap may be too wide, and levels may lie nearer one edge or both than is given."]}, "run_times": ["HSE06 single point, with a search for lower states, in our DFT code (80 atoms): 199 s on 8 vCPUs (AMD EPYC).", "HSE06 relaxation, with a search for lower states, in our DFT code, 8 runs (80 atoms): 94 to 878 s each on 8 vCPUs (AMD EPYC, Intel Xeon).", "HSE06 band edges of the host in our DFT code (10 atoms): 11 s on 16 vCPUs (AMD EPYC).", "HSE06 relaxation of the host's own cell in our DFT code (10 atoms): 100 s on 8 vCPUs (Intel Xeon).", "HSE06 band edges of the host in our DFT code (10 atoms): 27 s on 8 vCPUs (Intel Xeon).", "DD-RSH-CAM single point, with a search for lower states, in our DFT code (80 atoms): 254 s on 8 vCPUs (AMD EPYC).", "DD-RSH-CAM relaxation, with a search for lower states, in our DFT code, 8 runs (80 atoms): 207 to 1,434 s each on 8 vCPUs (AMD EPYC, Intel Xeon).", "DD-RSH-CAM band edges of the host in our DFT code (10 atoms): 16 s on 16 vCPUs (AMD EPYC).", "DD-RSH-CAM relaxation of the host's own cell in our DFT code (10 atoms): 52 s on 8 vCPUs (AMD EPYC).", "DD-RSH-CAM band edges of the host in our DFT code (10 atoms): 79 s on 8 vCPUs (Intel Xeon).", "HSE06 single point, with a search for lower states, in our DFT code (80 atoms): 12 s on one H200.", "DD-RSH-CAM single point, with a search for lower states, in our DFT code (80 atoms): 27 s on one H200.", "HSE06 single point of a reference in our DFT code, 2 runs (2 to 3 atoms): 6 to 26 s each on 8 vCPUs (AMD EPYC).", "r²SCAN single point, with a search for lower states, in our DFT code, 4 runs (80 atoms): 34 to 37 s each on 8 vCPUs (AMD EPYC).", "r²SCAN single point of a reference in our DFT code, 2 runs (2 to 3 atoms): 3 to 4 s each on 8 vCPUs (AMD EPYC).", "G₀W₀ of the host in our DFT code (10 atoms): 10 s on 16 vCPUs (AMD EPYC).", "G₀W₀ of a doped supercell in our DFT code, 3 runs (80 atoms): 41 to 281 s each on 16 vCPUs (AMD EPYC, Intel Xeon)."]}